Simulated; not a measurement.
{"formula": "NaF", "space_group": "Fm-3m", "property": "relaxed structure and ground state", "method": {"name": "vdW-DF2", "program": "VASP 6.6.1", "in_general": "The crystal is relaxed with density functional theory in VASP, a plane-wave PAW code, using vdW-DF2, a nonlocal van der Waals functional, with spin. DFT starts from a learned potential's guess (PET-MAD or PET-OMat) where that lies near the starting structure, and from the starting structure too where the guess goes far. A few collinear magnetic orders are tried wherever a moment survives, and the relaxation keeps the starting symmetry unless such an order lowers it. All this is at 0 K, for perfectly ordered crystals, without zero-point energy, spin–orbit coupling or a Hubbard U. VASP gives the energies, forces and stresses, and our own optimiser moves the atoms and the cell, with the stress corrected for the finite cutoff."}, "values": {"volume_Å3_per_atom": 12.77, "density_g_per_cm3": 2.73, "formation_energy_eV_per_atom": -3.032, "band_gap_eV": 6.06, "least_direct_gap_eV": 6.06, "magnetic_order": "none"}, "structure": {"cell": {"a": 4.675}, "sites": [["Na", "4a", 0, 0, 0], ["F", "4b", 0.5, 0.5, 0.5]], "relaxed_in": "vdW-DF2", "starting_structure": "a measured one from the Crystallography Open Database", "before_relaxation": {"space_group": "Fm-3m", "cell": {"a": 4.634}, "sites": [["Na", "4a", 0, 0, 0], ["F", "4b", 0.5, 0.5, 0.5]]}}, "measured": ["Measured at 303 K: a = 4.634 Å (Deshpande, Acta Crystallographica, 1961; COD 9007457). The relaxed volume is 2.7% larger."], "notes_on_the_results": {"notes": ["Relaxed NaF: space group Fm-3m, 2 atoms in the primitive cell, 12.77 Å³ per atom, 2.73 g/cm³", "Neighbours: Na has 6 F at 2.34 Å [NaF₆ octahedron]. F has 6 Na at 2.34 Å. The shortest Na–Na distance is 3.31 Å.", "Formation energy: −3.032 eV per atom, from bcc Na (space group Im-3m) and F₂ molecules.", "Magnetism: no moments survive from a start with parallel spins.", "Band gap (vdW-DF2): 6.06 eV, direct, at Γ."]}, "run_times": {"this_calculation": ["VASP, vdW-DF2 single point, 2 runs (2 atoms): 9 s (6×6×6 k-mesh, spin-polarised, light settings) and 11 s (9×9×9 k-mesh) on 16 vCPUs.", "The learned potential PET-OMat, finite-difference Hessian to precondition DFT's relaxation (2 atoms): 15 s on 4 vCPUs (AMD EPYC).", "VASP, vdW-DF2 relaxation (2 atoms, 6×6×6 k-mesh, 3 steps): 15 s on 16 vCPUs (AMD EPYC).", "VASP, vdW-DF2 single point with band energies (2 atoms, 7×7×7 k-mesh, bands at 85 k-points): 12 s on 16 vCPUs (AMD EPYC).", "Together these used 14 vCPU-minutes."]}}